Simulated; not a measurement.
{"formula": "MnNb3O8", "space_group": "Cm", "property": "magnetic ground state among collinear orders", "method": {"name": "r²SCAN+U (U = 1.7 eV on Mn)", "program": "dft", "known_error": "On oxides and halides with a U in our tests, it told rightly whether a magnet has a net moment or is an antiferromagnet in 158 of 184, missed measured ordered moments by 0.3 μB on average, and gave an order to 10 of 11 that really have none. Its competing phases and elements may have used any of our builds. Put on one zero, their energies agreed within 0.13 meV per atom in nine of ten, but about one magnetic run in fifty ended in another state."}, "notes": ["The moments are spins alone, and a site's is that within a sphere whose radius is about 0.4 of its atom's shortest bond.", "A label such as Nb1 counts that element's sites, in the structure's order.", "In our tests on oxides, the gap in r²SCAN with a U missed measured ones by 0.5 eV on average, and was about as often too wide as too narrow."], "caution": "Some of these results are doubtful; see the notes after them.", "values": {"magnetic_order": "ferrimagnetic", "kind_of_order_is_decided_in_this_method": false, "net_moment_μB_per_formula_unit": 1.0, "magnetisation_T": 0.07, "site_moments_μB": {"Mn": [4.06, -4.06], "Nb1": [0.13, 0.08], "Nb2": [0.09, 0.05], "Nb3": 0.29}, "list_of_orders": [{"order": "the ground state's order (spins opposed in all of the Mn–Mn pairs at 3.89 Å, half at 6.76 Å and none at 6.83 Å)", "energy_meV_per_magnetic_atom": -3.4}, {"order": "spins opposed in all of the Mn–Mn pairs at 3.89 Å, half at 6.76 Å and all at 6.83 Å", "energy_meV_per_magnetic_atom": -3.3}, {"order": "parallel spins", "energy_meV_per_magnetic_atom": 0}, {"order": "spins opposed in none of the Mn–Mn pairs at 3.89 Å, all at 6.76 Å and all at 6.83 Å", "energy_meV_per_magnetic_atom": 7.6}]}, "structure": {"cell": {"a": 12.959, "b": 3.888, "c": 6.83, "beta": 106.57}, "sites": [["Mn", "2a", 0, 0, 0], ["Nb", "2a", 0.092, 0, 0.5745], ["Nb", "2a", 0.2941, 0, 0.0064], ["Nb", "2a", 0.3884, 0, 0.5887], ["O", "2a", 0.0627, 0, 0.3051], ["O", "2a", 0.144, 0, 0.9163], ["O", "2a", 0.2479, 0, 0.6469], ["O", "2a", 0.3306, 0, 0.2995], ["O", "2a", 0.4349, 0, 0.9142], ["O", "2a", 0.5534, 0, 0.6014], ["O", "2a", 0.8178, 0, 0.001], ["O", "2a", 0.9339, 0, 0.6187]], "relaxed_in": "r²SCAN+U (U = 1.7 eV on Mn)", "starting_structure": "a calculated one from the Alexandria database"}, "ground_state": {"method": "r²SCAN+U", "program": "dft", "energy_above_hull_meV_per_atom": 60}, "notes_on_the_results": {"notes": ["By their coarse meshes of k-points, the list's energies can be several meV off.", "The magnetic order is undecided, since the lowest states are too close to rank with confidence. One of them has a net moment of 6.0 μB per formula unit, and the values are for another. Spins are opposed in all of the Mn–Mn pairs at 3.89 Å. The pairs that O bridges at over 140° are Nb–O–Nb at 3.89 Å (147°), all parallel.", "This is the lowest state found from seven collinear starts. The list's distances and energies, per Mn, are from rougher runs with fewer k-points, on the structure relaxed from parallel spins. With the two compared states relaxed and with the full k-points, this state lies 3.7 meV per Mn below parallel spins. The list leaves out further states, from +8.8 up.", "The electrons with a U may settle in several states, and this is the lowest that a search found in this cell."]}}